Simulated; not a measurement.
{"material": "amorphous SiO₂/largely crystalline HfO₂ with an oxide layer of 75% Lu and 25% Gd", "family": "dipole layers between amorphous silica and largely crystalline hafnia", "design": {"dopant": "Lu", "codopant": "Gd", "share": 25}, "added_cations_1e14_per_cm2": {"Gd": 1.81, "Lu": 5.44}, "method": "Learned potentials made this structure. NEP89 quenched the two films, and PET-MAD relaxed them, and then, with every mass set to 25 u, melted the middle of the stack at 5000 K, held it at 3200 K for 4.5 ps, cooled it to 1400 K in 9 ps and then to 100 K, and relaxed it. r²SCAN in VASP at 420 eV (PAW, Γ point, dipole correction) then relaxed it for up to 12 steps, towards 0.12 eV/Å. Atoms tagged 0 stayed where the potentials put them, and those tagged 2 moved as one body. A threshold shift is the vacuum step of a blank, which is the same stack with a layer of HfO₂, less this stack's. The learned potential is poor for open 4f shells, so it melted Y in place of Gd, and only the DFT relaxation tells the two apart. There Gd is trivalent, with its 4f electrons held in the core, so their levels are left out of the gap. Our DFT code has no PAW file of Eu, Gd or Yb with 4f in the core, so VASP calculated these cells. The undoped ones are our DFT code's.", "check_against_measurements": "This method missed its check: for six elements, differences between mean shifts were 0.32 V off, where 0.25 was allowed and predicting no change gives 0.44. That supports a large change's direction, and not its size. The other quantities are unchecked. Measured with Gd alone, in other stacks: about −0.35 V from a cap of unknown dose, though +0.11 V without the gate's silicon overlayer (Caraveo-Frescas et al., Applied Physics Letters, 2012). No measured shift was compared for Lu.", "limits": "There is no silicon channel, gate metal or fixed charge, and the layer was put at the interface by hand. The potentials have no explicit long-range electrostatics. PET-MAD's energies favour large dipoles more than r²SCAN's do, so it probably exaggerates differences between layers. The slab's free faces can set its gap. The melt's height is fixed by an assumed volume for each oxide, which the added thickness mostly repeats.", "note": "This is one small glass. Its step scatters from glass to glass by 0.6 to 1.2 V, depending on the layer, so only the mean of many is a prediction. A state's shares are of its weight inside VASP's PAW spheres, and another division would give other shares.", "zero_of_the_shifts": "The blank only adds HfO₂ to HfO₂, which should shift nothing, yet its vacuum step lies 0.26 ± 0.05 V from that of the stack with no layer, for an unknown cause. So the zero of these shifts is unsure by about that much, and those from the blank were mostly more negative than the measured ones.", "threshold_shift_of_all_cells_V": {"mean": -0.373, "standard_error": 0.072, "cells": 128, "mean_from_the_stack_with_no_layer": -0.108}, "r2SCAN": {"vacuum_step_hafnia_less_silica_eV": -1.921, "slab_gap_eV": 4.138, "highest_filled_state_shares": {"Si": 0.0, "O": 0.97, "Hf": 0.01, "Lu": 0.02, "Gd": 0.0}, "lowest_empty_state_shares": {"Si": 0.0, "O": 0.17, "Hf": 0.67, "Lu": 0.01, "Gd": 0.15}, "threshold_shift_V": 0.442, "largest_force_left_eV_per_angstrom": 0.514, "dopants": {"Gd": {"effective_coordination_number": 4.88, "oxygen_bond_angstrom": 2.264, "share_of_its_oxygens_on_Si": 0.5, "share_of_its_oxygens_on_Hf": 0.6}, "Lu": {"effective_coordination_number": 5.11, "oxygen_bond_angstrom": 2.154, "share_of_its_oxygens_on_Si": 0.55, "share_of_its_oxygens_on_Hf": 0.5}}, "Si_O_Si_bridges": 38, "oxygens_on_one_Si": 20, "O_O_bonds": 0}, "structure_from_the_learned_potentials": {"cell_angstrom": [10.5, 10.5, 29.0], "elements": "Si O Si O O O O O O Si O O Si O O O Si O O O Si O O O Si O O O O O Si O Si Si Si Si Si Si O O O O O Si Si O O O Si O O Si O Si Si O O Si O Si O O O O Si O O O O O Si O O Hf O O O O O O O O Hf Hf O Hf O O Hf O O O O O O O O O Hf Hf Hf Hf Hf Hf Hf O Hf O O O O O Hf Hf Hf Hf O O O Hf O O O Hf O O O Hf O O O O O Hf Hf O O O O Hf O Hf O O O O O Lu O O Lu O O O Lu O Lu O Lu O Lu Gd Gd O", "tags": "00101001100001000111111100000101000011100011011011010110011001000110111021122122111211212121211222121211122111121121221122221122221212211212122111111111111111111111", "positions_angstrom": [[4.132, 8.754, 5.838], [2.688, 8.373, 5.137], [9.12, 8.61, 13.148], [7.721, 10.191, 6.2], [8.602, 8.719, 14.714], [3.812, 10.216, 6.446], [1.936, 1.716, 5.957], [5.502, 0.933, 9.138], [3.638, 7.942, 9.581], [5.612, 3.394, 6.55], [0.353, 2.418, 8.047], [10.269, 0.332, 6.553], [8.254, 7.881, 8.374], [9.632, 2.983, 10.216], [8.756, 3.938, 7.809], [3.432, 5.638, 8.257], [9.342, 2.672, 8.64], [4.254, 2.627, 10.258], [1.809, 6.372, 14.157], [5.147, 7.672, 13.844], [3.852, 8.98, 10.758], [3.177, 8.502, 12.223], [9.252, 3.229, 12.846], [1.5, 6.51, 9.993], [0.407, 1.832, 6.508], [3.043, 1.366, 8.226], [9.001, 9.326, 8.357], [4.945, 4.82, 6.127], [0.233, 7.231, 5.458], [8.236, 7.418, 12.477], [9.237, 6.753, 5.896], [3.29, 10.468, 10.418], [8.638, 3.799, 6.182], [2.546, 6.866, 8.882], [3.883, 5.871, 6.702], [1.753, 7.31, 5.984], [0.62, 7.322, 14.748], [4.657, 8.92, 12.989], [5.115, 2.694, 13.188], [9.83, 2.774, 5.681], [2.514, 5.866, 5.806], [5.71, 3.415, 8.155], [0.681, 4.63, 12.13], [0.822, 1.681, 15.673], [7.04, 8.724, 5.98], [6.722, 3.099, 10.594], [9.946, 6.174, 15.041], [8.46, 1.379, 8.162], [5.807, 2.514, 9.469], [0.186, 8.099, 13.34], [4.424, 7.41, 6.726], [7.833, 6.455, 11.223], [5.634, 8.903, 5.176], [4.837, 7.259, 15.451], [9.769, 4.019, 11.515], [9.16, 6.843, 7.52], [8.917, 5.226, 5.469], [3.904, 1.156, 9.55], [7.863, 7.34, 9.842], [3.354, 1.25, 6.658], [6.888, 8.104, 7.502], [8.961, 5.326, 11.043], [7.098, 3.296, 5.885], [4.581, 2.198, 6.146], [8.854, 0.055, 7.312], [6.967, 1.051, 14.172], [4.623, 10.361, 13.808], [1.863, 7.658, 7.603], [6.179, 7.9, 16.177], [5.328, 9.139, 11.493], [5.423, 1.384, 14.095], [8.114, 7.74, 5.234], [9.124, 1.468, 23.809], [6.725, 1.433, 18.553], [2.86, 3.075, 18.104], [6.316, 1.465, 23.859], [9.125, 4.97, 23.807], [8.006, 8.51, 20.136], [1.386, 3.217, 22.048], [3.881, 8.466, 23.81], [2.841, 10.088, 18.264], [5.469, 3.122, 17.971], [1.566, 8.339, 18.598], [10.42, 10.215, 23.436], [9.071, 9.984, 12.358], [4.123, 3.168, 19.74], [3.876, 1.473, 23.805], [5.363, 4.744, 20.011], [7.753, 1.467, 22.336], [5.432, 10.405, 17.944], [3.917, 6.716, 21.85], [8.125, 10.402, 18.032], [9.131, 8.468, 23.81], [5.32, 1.453, 20.005], [2.705, 8.524, 20.248], [3.873, 4.97, 23.811], [6.314, 4.966, 23.861], [3.91, 3.224, 21.85], [5.274, 4.113, 11.784], [5.17, 6.717, 23.436], [6.796, 4.692, 18.351], [2.504, 4.968, 22.334], [9.359, 3.098, 19.772], [9.268, 6.943, 19.591], [4.394, 6.598, 19.778], [6.636, 3.217, 22.047], [10.422, 6.717, 23.432], [8.041, 2.971, 18.287], [1.466, 2.629, 14.568], [7.975, 1.322, 20.226], [0.029, 1.415, 19.794], [9.162, 3.216, 21.853], [1.762, 5.058, 18.246], [1.544, 1.335, 18.383], [7.752, 4.967, 22.336], [4.167, 10.191, 19.791], [9.164, 10.215, 21.852], [1.066, 4.968, 23.857], [0.733, 8.291, 16.045], [9.385, 10.192, 19.725], [1.065, 1.466, 23.863], [6.322, 8.468, 23.862], [6.639, 10.216, 22.044], [5.165, 3.217, 23.434], [7.434, 5.003, 16.577], [5.227, 8.516, 19.886], [6.64, 6.718, 22.049], [5.172, 10.215, 23.434], [1.389, 10.217, 22.048], [3.915, 10.214, 21.853], [0.43, 6.597, 18.458], [9.165, 6.718, 21.85], [2.848, 4.919, 20.126], [2.508, 8.468, 22.336], [2.502, 1.468, 22.337], [2.746, 1.448, 20.165], [3.012, 6.776, 18.305], [1.392, 6.719, 22.042], [0.365, 4.105, 19.247], [10.416, 3.216, 23.436], [8.621, 7.648, 17.682], [7.757, 8.467, 22.337], [1.072, 8.466, 23.859], [6.007, 6.552, 18.51], [4.723, 5.659, 15.597], [4.734, 1.724, 15.525], [0.288, 2.308, 17.08], [8.827, 1.242, 13.378], [2.011, 0.764, 16.282], [10.068, 0.799, 15.073], [9.57, 9.639, 16.396], [6.457, 5.708, 11.622], [0.051, 8.481, 20.035], [3.664, 5.086, 11.902], [0.651, 4.527, 14.343], [1.907, 4.724, 16.302], [8.016, 6.764, 15.789], [3.613, 8.206, 15.867], [6.658, 8.555, 18.237], [0.315, 10.036, 18.145], [2.056, 6.325, 11.981], [3.862, 3.742, 16.042], [3.914, 10.245, 16.252], [8.259, 5.076, 19.937]]}, "structure_after_r2SCAN": {"cell_angstrom": [10.5, 10.5, 29.0], "elements": "Si O Si O O O O O O Si O O Si O O O Si O O O Si O O O Si O O O O O Si O Si Si Si Si Si Si O O O O O Si Si O O O Si O O Si O Si Si O O Si O Si O O O O Si O O O O O Si O O Hf O O O O O O O O Hf Hf O Hf O O Hf O O O O O O O O O Hf Hf Hf Hf Hf Hf Hf O Hf O O O O O Hf Hf Hf Hf O O O Hf O O O Hf O O O Hf O O O O O Hf Hf O O O O Hf O Hf O O O O O Lu O O Lu O O O Lu O Lu O Lu O Lu Gd Gd O", "tags": "00101001100001000111111100000101000011100011011011010110011001000110111021122122111211212121211222121211122111121121221122221122221212211212122111111111111111111111", "positions_angstrom": [[4.132, 8.754, 5.838], [2.688, 8.373, 5.137], [8.793, 8.374, 13.24], [7.721, 10.191, 6.2], [8.128, 8.227, 14.738], [3.812, 10.216, 6.446], [1.936, 1.716, 5.957], [5.494, 0.878, 9.085], [3.657, 7.965, 9.461], [5.612, 3.394, 6.55], [0.353, 2.418, 8.047], [10.269, 0.332, 6.553], [8.254, 7.881, 8.374], [9.558, 2.862, 10.232], [8.756, 3.938, 7.809], [3.432, 5.638, 8.257], [9.342, 2.672, 8.64], [4.268, 2.589, 10.227], [1.458, 6.05, 14.157], [5.033, 7.374, 13.716], [3.817, 8.912, 10.707], [3.11, 8.333, 12.131], [8.912, 3.255, 12.829], [1.558, 6.546, 10.064], [0.407, 1.832, 6.508], [3.043, 1.366, 8.226], [9.001, 9.326, 8.357], [4.945, 4.82, 6.127], [0.233, 7.231, 5.458], [8.028, 7.22, 12.409], [9.237, 6.753, 5.896], [3.311, 10.439, 10.442], [8.638, 3.799, 6.182], [2.546, 6.866, 8.882], [3.883, 5.871, 6.702], [1.753, 7.31, 5.984], [0.287, 6.972, 14.799], [4.593, 8.671, 12.913], [4.92, 2.42, 13.1], [9.83, 2.774, 5.681], [2.514, 5.866, 5.806], [5.71, 3.415, 8.155], [0.521, 4.408, 12.098], [0.098, 1.264, 15.77], [7.04, 8.724, 5.98], [6.726, 2.942, 10.619], [9.587, 5.821, 15.04], [8.46, 1.379, 8.162], [5.849, 2.445, 9.421], [-0.135, 7.913, 13.523], [4.424, 7.41, 6.726], [7.677, 6.322, 11.104], [5.634, 8.903, 5.176], [4.503, 6.922, 15.249], [9.562, 3.919, 11.489], [9.16, 6.843, 7.52], [8.917, 5.226, 5.469], [3.911, 1.111, 9.537], [7.799, 7.301, 9.8], [3.354, 1.25, 6.658], [6.888, 8.104, 7.502], [8.863, 5.244, 10.918], [7.098, 3.296, 5.885], [4.581, 2.198, 6.146], [8.854, 0.055, 7.312], [6.813, 0.962, 14.243], [4.55, 10.091, 13.753], [1.863, 7.658, 7.603], [5.798, 7.422, 16.129], [5.294, 8.965, 11.451], [5.259, 1.148, 14.055], [8.114, 7.74, 5.234], [8.6, 0.883, 23.663], [6.217, 0.884, 18.457], [2.343, 2.564, 18.068], [5.791, 0.881, 23.714], [8.601, 4.385, 23.661], [7.514, 7.916, 20.023], [0.861, 2.632, 21.902], [3.357, 7.882, 23.664], [2.329, 9.569, 18.096], [4.959, 2.636, 17.9], [1.041, 7.774, 18.376], [9.896, 9.63, 23.29], [8.778, 9.815, 12.582], [3.632, 2.636, 19.643], [3.352, 0.888, 23.659], [4.836, 4.218, 19.926], [7.229, 0.883, 22.19], [4.934, 9.849, 17.836], [3.392, 6.131, 21.705], [7.602, 9.824, 17.985], [8.607, 7.884, 23.664], [4.793, 0.896, 19.871], [2.209, 7.922, 20.065], [3.348, 4.386, 23.665], [5.79, 4.381, 23.715], [3.386, 2.639, 21.704], [5.16, 3.898, 11.756], [4.646, 6.132, 23.29], [6.295, 4.191, 18.292], [1.98, 4.383, 22.188], [8.872, 2.538, 19.632], [8.807, 6.363, 19.468], [3.825, 6.059, 19.634], [6.112, 2.632, 21.901], [9.898, 6.132, 23.286], [7.496, 2.426, 18.208], [0.178, 2.131, 14.439], [7.454, 0.755, 20.107], [-0.477, 0.878, 19.741], [8.638, 2.631, 21.707], [1.226, 4.458, 18.129], [1.059, 0.8, 18.345], [7.228, 4.383, 22.19], [3.648, 9.617, 19.642], [8.64, 9.631, 21.706], [0.542, 4.383, 23.712], [0.376, 7.841, 16.182], [8.889, 9.639, 19.638], [0.541, 0.881, 23.718], [5.798, 7.884, 23.716], [6.115, 9.631, 21.898], [4.641, 2.633, 23.288], [6.928, 4.489, 16.502], [4.708, 7.958, 19.764], [6.116, 6.134, 21.904], [4.648, 9.631, 23.288], [0.865, 9.633, 21.902], [3.391, 9.629, 21.707], [-0.066, 6.04, 18.3], [8.641, 6.134, 21.704], [2.319, 4.382, 19.996], [1.984, 7.884, 22.19], [1.977, 0.883, 22.191], [2.24, 0.861, 20.053], [2.484, 6.158, 18.107], [0.867, 6.134, 21.896], [-0.192, 3.709, 19.281], [9.892, 2.631, 23.29], [8.115, 7.071, 17.602], [7.233, 7.883, 22.191], [0.548, 7.881, 23.713], [5.404, 5.991, 18.357], [4.348, 5.325, 15.32], [4.409, 1.419, 15.425], [-0.288, 1.904, 17.219], [8.694, 1.164, 13.449], [1.508, 0.561, 16.182], [9.415, 0.253, 15.31], [8.987, 9.068, 16.438], [6.302, 5.527, 11.422], [-0.451, 7.919, 19.853], [3.552, 4.86, 11.915], [0.217, 4.202, 14.256], [1.474, 4.081, 16.141], [7.564, 6.222, 15.688], [3.267, 7.896, 15.557], [6.15, 7.973, 18.172], [-0.181, 9.554, 18.081], [1.943, 6.047, 12.027], [3.635, 3.429, 16.052], [3.429, 9.943, 16.087], [7.715, 4.529, 19.834]]}, "run_times": ["melt and quench of 2 cells with the learned potential PET-MAD, 64 runs (164 atoms): 4,223 to 5,994 s each on 4 vCPUs (AMD EPYC).", "r²SCAN relaxation in VASP, 128 runs (164 atoms): 2,207 to 19,687 s each on 16 vCPUs (AMD EPYC, Intel Xeon).", "HSE06 single point in VASP, 4 runs (164 atoms): 1,446 to 2,193 s each on 16 vCPUs (AMD EPYC)."]}